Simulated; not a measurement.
{"formula": "Zr2IrGe", "space_group": "P2_1/m", "property": "Mössbauer parameters", "of": {"nucleus": "193Ir"}, "method": {"name": "r²SCAN", "program": "dft", "known_error": "These runs use's own PAW data, which differ from the ground state's."}, "notes": ["Spin–orbit coupling is left out, which can move the gradients at and beside Ir. In our tests it moved some heavy elements' by next to nothing, and Bi's in Bi₂Se₃ by over half."], "structure": {"cell": {"a": 5.447, "b": 3.982, "c": 7.605, "beta": 111.3}, "sites": [["Zr", "2e", 0.2047, 0.25, 0.4389], ["Zr", "2e", 0.2254, 0.25, 0.9136], ["Ir", "2e", 0.6627, 0.25, 0.2897], ["Ge", "2e", 0.6776, 0.25, 0.7934]], "relaxed_in": "r²SCAN", "starting_structure": "a calculated one from the Alexandria database"}, "values": {"sites": {"Ir": {"isomer_shift_mm_per_s": 2.12, "quadrupole_splitting_mm_per_s": 1.44, "Vzz_1e21_V_per_m2": 9.18, "asymmetry": 0.3, "Vzz_axis": "at 83° to its shortest bond (to Ge)"}}}, "ground_state": {"method": "r²SCAN", "program": "dft", "energy_above_hull_meV_per_atom": 23, "magnetic_order": "none"}, "notes_on_the_results": {"notes": ["The parameters are for atoms at rest. Velocities are for the γ ray of 73 keV. The splitting has the sign of eQVzz, for the ground level's tabulated quadrupole moment Q of +751 mb (Stone, IAEA, INDC(NDS)-0833, 2021).", "By Löwdin's projections in the DFT code, Ir's d orbitals hold 7.94 electrons, and dxy + dx²−y² − (dxz + dyz)/2 − dz² is −0.08, with z along the axis of Vzz. These counts move charge from anions to cations, so they compare only between sites with like neighbours, and to about 0.03 electron. A positive imbalance makes Vzz more positive, but uneven p orbitals, which aren't counted, often outweigh it.", "The isomer shift is against Ir metal, from the density at the nucleus by a straight line that is fitted to the measured shifts of 7 sites. So few sites make the known error itself unsure, and five of them are complex ions, which we calculated in salts of our own choice."]}, "run_times": {"this_property": ["r²SCAN single point with electric field gradients (8 atoms, 2,592 k-points): 40 s on 16 vCPUs (Intel Xeon).", "r²SCAN single point with electric field gradients on a coarser k-mesh as a check (8 atoms, 1,200 k-points): 2.8 min on 4 vCPUs (Intel Xeon).", "r²SCAN single point (8 atoms, 616 k-points): 13 s on 16 vCPUs (AMD EPYC).", "Together these used 25 vCPU-minutes."]}}